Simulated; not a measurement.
{"formula": "Zn3TeO6", "space_group": "R3", "property": "infrared spectrum", "method": {"name": "r²SCAN, from the harmonic vibrations at Γ and the Born charges", "program": "dft", "known_error": "In our tests of r²SCAN on 200 measured infrared and Raman lines of 41 crystals, half of the frequencies were within 1.6% and nine in ten within 7%, soft ones worst, but no intensity was compared with a measurement."}, "notes": ["By symmetry, the optical modes are 9A + 9E, seen in both Raman and infrared spectra.", "Only a few kinds of bond are examined in naming a mode's motion, so it may also stretch others.", "The lines are at their harmonic, transverse frequencies. Stability away from Γ wasn't calculated. Intensities are areas, averaged over directions and for a mole of the formula as it's written. A relative one has the largest as 100. Brackets give the direction of the field that is absorbed. Only the main shares of the kinetic energy are given.", "The values leave out spin–orbit coupling.", "The remaining notes are on the crystal's structure and ground state.", "The gap of an oxide of Zn, Cd, In or tetravalent Sn in r²SCAN is often half the real one."], "caution": "The crystal's structure or ground state is in some doubt; see the notes after the results.", "structure": {"cell": {"a": 5.19, "c": 13.794}, "sites": [["Zn", "3a", 0, 0, 0], ["Zn", "3a", 0, 0, 0.2201], ["Zn", "3a", 0, 0, 0.4919], ["Te", "3a", 0, 0, 0.7068], ["O", "9b", 0.0321, 0.6994, 0.7786], ["O", "9b", 0.0452, 0.3708, 0.2844]], "relaxed_in": "r²SCAN", "starting_structure": "a calculated one from the Open Quantum Materials Database"}, "values": {"infrared_active_lines": 18, "strongest_line_cm-1": 419, "its_intensity_km_per_mol": 1743, "total_intensity_km_per_mol": 6193, "highest_polar_longitudinal_frequency_cm-1": 714, "lines": [{"frequency_cm-1": 101, "symmetry": "A (∥ c)", "relative_intensity": 5, "raman_active": true, "kinetic_energy": "Zn 80%"}, {"frequency_cm-1": 146, "symmetry": "A (∥ c)", "relative_intensity": 6, "raman_active": true, "kinetic_energy": "Zn 89%"}, {"frequency_cm-1": 157, "symmetry": "E (⊥ c)", "relative_intensity": 7, "raman_active": true, "kinetic_energy": "Zn 69%, O 28%"}, {"frequency_cm-1": 165, "symmetry": "A (∥ c)", "relative_intensity": 32, "raman_active": true, "kinetic_energy": "Zn 73%, O 26%"}, {"frequency_cm-1": 178, "symmetry": "E (⊥ c)", "relative_intensity": 2, "raman_active": true, "kinetic_energy": "Zn 89%"}, {"frequency_cm-1": 221, "symmetry": "E (⊥ c)", "relative_intensity": 30, "raman_active": true, "kinetic_energy": "Zn 53%, O 33%"}, {"frequency_cm-1": 258, "symmetry": "E (⊥ c)", "relative_intensity": 3, "raman_active": true, "kinetic_energy": "O 91%"}, {"frequency_cm-1": 304, "symmetry": "E (⊥ c)", "relative_intensity": 4, "raman_active": true, "kinetic_energy": "O 54%, Zn 27%, Te 20%"}, {"frequency_cm-1": 353, "symmetry": "A (∥ c)", "relative_intensity": 23, "raman_active": true, "kinetic_energy": "O 51%, Te 38%"}, {"frequency_cm-1": 405, "symmetry": "A (∥ c)", "relative_intensity": 1, "raman_active": true, "kinetic_energy": "O 99%"}, {"frequency_cm-1": 417, "symmetry": "A (∥ c)", "relative_intensity": 2, "raman_active": true, "kinetic_energy": "O 100%", "motion": "stretches Zn–O"}, {"frequency_cm-1": 419, "symmetry": "E (⊥ c)", "relative_intensity": 100, "raman_active": true, "kinetic_energy": "O 81%", "motion": "stretches Zn–O"}, {"frequency_cm-1": 495, "symmetry": "E (⊥ c)", "relative_intensity": 58, "raman_active": true, "kinetic_energy": "O 91%", "motion": "stretches Zn–O"}, {"frequency_cm-1": 521, "symmetry": "A (∥ c)", "relative_intensity": 16, "raman_active": true, "kinetic_energy": "O 96%", "motion": "stretches Zn–O"}, {"frequency_cm-1": 573, "symmetry": "E (⊥ c)", "relative_intensity": 2, "raman_active": true, "kinetic_energy": "O 100%", "motion": "stretches Te–O and Zn–O"}, {"frequency_cm-1": 632, "symmetry": "A (∥ c)", "relative_intensity": 29, "raman_active": true, "kinetic_energy": "O 93%", "motion": "stretches Te–O and Zn–O"}, {"frequency_cm-1": 653, "symmetry": "E (⊥ c)", "relative_intensity": 35, "raman_active": true, "kinetic_energy": "O 95%", "motion": "stretches Zn–O and Te–O"}, {"frequency_cm-1": 697, "symmetry": "A (∥ c)", "relative_intensity": 0, "raman_active": true, "kinetic_energy": "O 100%", "motion": "stretches Te–O and Zn–O"}]}, "ground_state": {"method": "r²SCAN", "program": "dft", "energy_above_hull_meV_per_atom": 30, "magnetic_order": "none"}, "notes_on_the_results": {"notes": ["The Born charges, as means over directions and each element's atoms, are 2.42 for Zn, 5.00 for Te and −2.04 for O. A line's dipole needn't follow from the mean Born charges, since their principal values run from 1.82 to 2.65 for Zn and from −2.75 to −1.50 for O.", "The remaining notes are on the crystal's structure and ground state.", "The crystal lies 30 meV per atom above another structure of this formula, one built by analogy with a form of Zn₂CoTeO₆, in space group C2/c.", "Another structure of this formula, a measured one (COD 2211529) in space group C2/c, lies 23 meV per atom below the crystal."]}, "run_times": {"this_property": ["r²SCAN DFPT Γ-point phonons, permittivity and Born charges with their ground state (10 atoms, 162 k-points, further k-points of its own for the field's response): 48 s on 16 vCPUs (Intel Xeon)."]}}